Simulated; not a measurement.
{"formula": "Ag2ZnGeSe4", "space_group": "I-4", "property": "orbital make-up of the electronic states", "method": {"name": "r²SCAN, with Löwdin's projections of the states", "program": "our DFT code", "known_error": "In our tests on 61 crystals, our DFT code and VASP agreed within 0.05 eV on a centre and 1 point on a share nine times in ten, but another choice of orbitals often changes a share by 10 to 60% of itself, and typically moves a centre by 0.1 eV, or by 0.3 for an early metal's d and 0.7 for a metal's p."}, "notes": ["Our DFT code projects the states on free atoms' orbitals, made orthogonal by Löwdin's method, and our own script averages over energy, so counts and shares are approximate.", "A shell's centre is the mean energy of the middle 80% of its filled states, over all its element's atoms, and its marks are the means around their 10% and 90% points. Its count includes its share of the bonds, so a formally empty shell has one too.", "In our tests against measurement (in arXiv:1505.05245 and arXiv:2007.11150), r²SCAN put the d states of Zn and Cd 1.6 to 3.2 eV too high.", "Energies are from the valence-band top, and states are counted down to −12 eV, or −17 for Zn 3d, Ge 4s, Ge 4p and Se 4p. A shell may have gaps between its marks, so its centre is a mean and needn't be a level. Weight in a distant band can pull a mark far out, and the centre too.", "The shares of the highest filled and the lowest empty state are means over any states that are degenerate with them. Those within 0.3 eV can differ, since a flatter band nearby can outweigh that state.", "These states are calculated without spin–orbit coupling, which would split Se 4p.", "The remaining notes are on the crystal's structure and ground state.", "r²SCAN puts Cu's and Ag's filled d levels too high, so such a compound's gap is typically 0.6 to 1.1 eV too narrow, and can close."], "caution": "Some of these results are doubtful; see the notes after them.", "structure": {"cell": {"a": 6.007, "c": 11.011}, "sites": [["Ag", "2a", 0, 0, 0], ["Ag", "2c", 0, 0.5, 0.25], ["Zn", "2b", 0, 0, 0.5], ["Ge", "2d", 0, 0.5, 0.75], ["Se", "8g", 0.2171, 0.2576, 0.6261]], "relaxed_in": "r²SCAN", "starting_structure": "a guess, made by putting other elements into another crystal's structure, and relaxing or resizing it with learned potentials"}, "values": {"filled_shells": {"Ag 4d": {"electrons_per_atom": 9.9, "centre_eV": -3.26, "lower_mark_eV": -4.3, "upper_mark_eV": -1.5}, "Zn 3d": {"electrons_per_atom": 10.0, "centre_eV": -6.86, "lower_mark_eV": -7.0, "upper_mark_eV": -6.5}, "Ge 4s": {"electrons_per_atom": 1.3, "centre_eV": -9.93, "lower_mark_eV": -14.3, "upper_mark_eV": -6.4}, "Ge 4p": {"electrons_per_atom": 2.2, "centre_eV": null, "lower_mark_eV": null, "upper_mark_eV": -2.2}, "Se 4p": {"electrons_per_atom": 4.8, "centre_eV": -2.92, "lower_mark_eV": -5.7, "upper_mark_eV": -0.7}}, "shares_within_0.3_eV_of_the_valence_band_top_percent": {"Se 4p": 72, "Ag 4d": 23, "Zn 3d": 1, "Ge 4p": 1, "the rest": 3}, "shares_within_0.3_eV_of_the_conduction_band_bottom_percent": {"Se 4p": 28, "Ge 4s": 15, "Ag 4d": 2, "the rest": 54}, "shares_of_the_highest_filled_state_percent": {"Se 4p": 75, "Ag 4d": 21, "Zn 3d": 1, "the rest": 2}, "shares_of_the_lowest_empty_state_percent": {"Se 4p": 18, "Ge 4s": 16, "Ag 4d": 1, "the rest": 65}}, "ground_state": {"method": "r²SCAN", "program": "our DFT code", "energy_above_hull_meV_per_atom": 0, "magnetic_order": "none"}, "notes_on_the_results": {"notes": ["Part of Ge 4p lies far down, among the s bands, which pull its lower mark down to −13.3 eV, and can pull its centre too, which comes out at −5.91 eV, so neither is given as a value.", "At the conduction-band bottom the band is so light that few k-points lie near it, so the shares within 0.3 eV of it may be off by 10 points.", "The rest of the states lies in shells that aren't named, such as most elements' outer s, or in no orbital, as between the atoms. At the conduction-band bottom it is so large that the named shells are a poor description. Most metals' empty p shells aren't projected on, so their neighbours' counts and shares take in part of that weight."]}, "run_times": {"this_property": ["Our DFT code, r²SCAN single point with density of states (8 atoms, 6×6×6 k-mesh, 11×11×11 k-mesh for the density of states): 15 s on 16 vCPUs (AMD EPYC)."]}}